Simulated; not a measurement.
{"formula": "CrNi4Pt7", "space_group": "P-1", "property": "relaxed structure and formation energy", "method": {"name": "r²SCAN", "program": "dft", "known_error": "On magnetic metals in our tests, it missed measured formation enthalpies by 0.08 eV per atom and volumes by 2% on average. Its competing phases and elements may have used any of our builds. Put on one zero, their energies agreed within 0.13 meV per atom in nine of ten, but about one magnetic run in fifty ended in another state."}, "notes": ["A learned potential took the relaxation's first steps, and DFT finished it. No distortion of lower symmetry was looked for, except any that an order of spins or orbitals brings, so the crystal may be unstable against one.", "The values with spin–orbit coupling rest on a further run, with no atom moved and the spins started along c. All the others leave it out.", "The hull is built from a list of measured and predicted phases of these elements, in the same method. Most of those were relaxed by a learned potential and then loosely by DFT, which in a few left the potential's cell as it was.", "In our tests the cohesive energies of 22 transition metals missed by 0.4 eV per atom on average, and a compound carries its elements' errors in proportion.", "The states at the Fermi level are averaged over about 0.1 eV.", "A label such as Ni1 counts that element's sites, in the structure's order.", "The formation energy is relative to antiferromagnetic bcc Cr, ferromagnetic fcc Ni and fcc Pt.", "Our list of phases has no other structure of this formula, so none was compared.", "r²SCAN puts the magnetic metals Cr, Fe and Co too low in energy beside many of their compounds, so one that has been made can seem unstable, most of all where that element is among its competing phases. In our tests, the formation energies of CoSb, Co₂P, Zr₂Co, HfCo₂, FeGe, FeSi and Cr₃Si lay about 0.1 to 0.2 eV per atom above measured ones, but those of Pt's alloys with Cr or Fe (CrPt₃, FePt, FePt₃ and Fe₃Pt) lay about as far below.", "r²SCAN can give a metal moments that are too large, or that the real one lacks, and can choose the wrong order."], "structure": {"cell": {"a": 4.722, "b": 5.37, "c": 7.079, "alpha": 77.77, "beta": 71.35, "gamma": 89.19}, "sites": [["Cr", "1a", 0, 0, 0], ["Ni", "2i", 0.1638, 0.4156, 0.3344], ["Ni", "2i", 0.3446, 0.8319, 0.6628], ["Pt", "1c", 0, 0.5, 0], ["Pt", "2i", 0.1685, 0.9151, 0.343], ["Pt", "2i", 0.3219, 0.3319, 0.6612], ["Pt", "2i", 0.4888, 0.7493, 0.9991]], "relaxed_in": "r²SCAN", "before_relaxation": {"source": "a calculated one from the Alexandria database", "space_group": "P-1", "cell": {"a": 4.731, "b": 5.389, "c": 7.141, "alpha": 78.09, "beta": 71.4, "gamma": 89.28}, "sites": [["Cr", "1a", 0, 0, 0], ["Ni", "2i", 0.1677, 0.4167, 0.3361], ["Ni", "2i", 0.3416, 0.8325, 0.6637], ["Pt", "1c", 0, 0.5, 0], ["Pt", "2i", 0.1632, 0.9186, 0.3393], ["Pt", "2i", 0.3246, 0.3328, 0.6648], ["Pt", "2i", 0.4916, 0.7512, 0.9978]]}}, "values": {"formation_energy_eV_per_atom": -0.133, "energy_above_hull_meV_per_atom": 67, "cohesive_energy_eV_per_atom": 5.29, "band_gap_eV": 0.0, "states_at_fermi_level_per_eV_per_atom": 0.95, "unenhanced_sommerfeld_coefficient_mJ_per_K2_per_mol_of_atoms": 2.25, "density_g_per_cm3": 16.53, "volume_Å3_per_atom": 13.83, "magnetic_order": "ferrimagnetic", "kind_of_order_is_decided_in_this_method": true, "net_moment_μB_per_formula_unit": 2.01, "formation_energy_with_spin_orbit_eV_per_atom": -0.124, "band_gap_with_spin_orbit_eV": 0.0, "states_at_fermi_level_with_spin_orbit_per_eV_per_atom": 1.01, "dimensions_of_bonding": 3, "is_polar": false, "nearest_neighbours_Å": {"Ni–Pt": 2.6, "Cr–Pt": 2.65}, "neighbours": {"Cr": "10 Pt at 2.65 to 2.78 Å and 2 Ni at 2.75 Å [cuboctahedron]", "Ni1": "9 Pt at 2.60 to 2.81 Å and 3 Ni (1 at 2.66, 1 at 2.69 and 1 at 2.75 Å) [cuboctahedron]", "Ni2": "8 Pt at 2.60 to 2.77 Å, 3 Ni (1 at 2.62, 1 at 2.66 and 1 at 2.75 Å) and 1 Cr at 2.75 Å [cuboctahedron]", "Pt1": "4 Ni (2 at 2.67 and 2 at 2.71 Å), 6 Pt (2 at 2.68, 2 at 2.73 and 2 at 2.75 Å) and 2 Cr at 2.68 Å [cuboctahedron]", "Pt2 and Pt3": "6 Ni at 2.60 to 2.81 Å, 5 Pt at 2.62 to 2.77 Å and 1 Cr at 2.68 to 2.74 Å [cuboctahedron]", "Pt4": "3 Ni (1 at 2.63, 1 at 2.67 and 1 at 2.72 Å), 2 Cr at 2.65 and 2.78 Å and 7 Pt at 2.68 to 2.77 Å [cuboctahedron]"}, "lowest_mixture_of_other_formulas": [{"formula": "NiPt", "space_group": "P4/mmm", "share_of_atoms": 0.5, "formation_energy_eV_per_atom": -0.132, "structure_is_from": "the Materials Project"}, {"formula": "CrPt2", "space_group": "I4/mmm", "share_of_atoms": 0.25, "formation_energy_eV_per_atom": -0.413, "structure_is_from": "our own calculations"}, {"formula": "NiPt2", "space_group": "I4/mmm", "share_of_atoms": 0.25, "formation_energy_eV_per_atom": -0.125, "structure_is_from": "Alexandria"}], "energy_above_that_mixture_meV_per_atom": 67}, "run_times": {"relaxation_and_ground_state": ["The learned potential PET-OMat, first guess at the structure, which DFT may not use (12 atoms): 7 s on 4 vCPUs (Intel Xeon).", "r²SCAN single point (12 atoms, 72 k-points, spin-polarised): 57 s on 4 vCPUs (Intel Xeon).", "r²SCAN single point, 20 runs: from 27 s (12 atoms, 280 k-points, light settings) to 7.3 min (48 atoms, 140 k-points, spin-polarised) on 16 vCPUs (Intel Xeon), summing to 38 min.", "r²SCAN relaxation, 5 runs (spin-polarised): from 91 s (12 atoms, 240 k-points, 7 steps) to 6.3 min (24 atoms, 144 k-points, 6 steps) on 16 vCPUs (Intel Xeon), summing to 14 min.", "r²SCAN single point with band energies, 2 runs (12 atoms, 540 k-points, bands at 290 k-points, spin-polarised): 2.0 to 2.6 min each on 16 vCPUs (Intel Xeon).", "r²SCAN single point with density of states (12 atoms, 128 k-points, 1,024-point k-mesh for the density of states, spin-polarised): 62 s on 16 vCPUs (Intel Xeon).", "r²SCAN+SOC single point with density of states (12 atoms, 128 k-points, 1,024-point k-mesh for the density of states): 5.1 min on 16 vCPUs (Intel Xeon).", "Together these used 17 vCPU-hours."]}}